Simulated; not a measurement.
{"formula": "CdSb", "space_group": "Pbca", "property": "the elastic constants, and the bulk, shear and Young's moduli, in a hybrid", "method": {"name": "small strains in a hybrid, starting from the crystal as relaxed in PBE0", "program": "dft", "run_in": "PBE0", "as_run": ["The DFT code strained the relaxed crystal in PBE0. Its stresses are corrected for a coarse k-mesh by runs of r²SCAN."], "in_general": "The crystal is strained slightly along each independent direction, in the hybrid that relaxed it and its own magnetic order. Each cell's atoms are relaxed on a coarse k-mesh, and r²SCAN's change of stress on a fine one corrects for that, except in a magnetic or correlated insulator, or where a strain nearly closes r²SCAN's gap. The moduli are Hill's means at 0 K. The DFT code relaxes the crystal and each strained cell's atoms, and gives the stresses. Our own scripts combine them and fit the constants."}, "notes": ["The DFT code strained the relaxed crystal in PBE0. Its stresses are corrected for a coarse k-mesh by runs of r²SCAN."], "structure": {"cell": {"a": 6.512, "b": 8.325, "c": 8.647}, "sites": [["Cd", "8c", 0.047, 0.1215, 0.1335], ["Sb", "8c", 0.1383, 0.5729, 0.8968]], "relaxed_in": "PBE0", "starting_structure": "a measured one from the Crystallography Open Database"}, "values": {"bulk_modulus_in_GPa": 46, "shear_modulus_in_GPa": 23, "Young's_modulus_in_GPa": 59}, "notes_on_the_results": {"notes": ["Elastic constants in GPa (atoms relaxed under strains of about 1%, x along a and y in the plane of a and b): C₁₁ = 71.5, C₁₂ = 33.7, C₁₃ = 27.1, C₂₂ = 85.9, C₂₃ = 31.7, C₃₃ = 75.2, C₄₄ = 17.0, C₅₅ = 28.8, C₆₆ = 25.1.", "A polycrystal, by Hill's mean: bulk modulus 46.2 GPa, shear modulus 23.1 GPa, Young's modulus 59.5 GPa, Poisson's ratio 0.29.", "Held at the hybrid's lattice and not its own, and with its atoms relaxed, r²SCAN gives a bulk modulus of 47.1 GPa and a shear modulus of 21.8 GPa."]}, "run_times": {"this_calculation": ["r²SCAN relaxation in a fixed cell for the elastic constants, 7 runs (16 atoms, 120 k-points): from 52 s (4 steps) to 99 s (5 steps) on 16 vCPUs (AMD EPYC), summing to 9.3 min.", "PBE0 relaxation in a fixed cell for the elastic constants, 6 runs (16 atoms, 8 k-points, 7 steps): 4.9 to 9.4 min each on 16 vCPUs (AMD EPYC), summing to 41 min.", "r²SCAN single point for the elastic constants, 6 runs (16 atoms, 8 k-points): 6 to 7 s each on 4 vCPUs (AMD EPYC), summing to 39 s.", "r²SCAN single point for the elastic constants, 6 runs (16 atoms, 120 k-points): 8 to 20 s each on 16 vCPUs (AMD EPYC), summing to 79 s.", "Together these used 14 vCPU-hours."]}}